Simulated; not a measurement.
{"formula": "Cd2SnSiAs4", "space_group": "I-4", "property": "band gap", "method": {"name": "HSE06, without phonons or spin–orbit coupling, but for the values that name the coupling", "program": "dft"}, "notes": ["The change that spin–orbit coupling makes to the gap is from HSE06 made self-consistent with it.", "In our tests on 16 gaps under 4 eV, HSE06 with the coupling was 0.2 eV narrower than measured on average, and it can be 1 eV narrower in an ionic crystal."], "values": {"band_gap_eV": 0.92, "gap_type": "direct", "valence_top_at": "Γ", "conduction_bottom_at": "Γ", "least_direct_gap_eV": 0.92, "band_gap_with_spin_orbit_eV": 0.83, "least_direct_gap_with_spin_orbit_eV": 0.83}, "structure": {"cell": {"a": 5.999, "c": 11.454}, "sites": [["Cd", "2a", 0, 0, 0], ["Cd", "2c", 0, 0.5, 0.25], ["Sn", "2b", 0, 0, 0.5], ["Si", "2d", 0, 0.5, 0.75], ["As", "8g", 0.228, 0.2697, 0.6333]], "relaxed_in": "r²SCAN+rVV10", "starting_structure": "a calculated one, made by putting other elements into a structure from the Materials Project or the Crystallography Open Database and relaxing it with the learned potential PET-OMat"}, "ground_state": {"method": "r²SCAN+rVV10", "program": "dft", "energy_above_hull_meV_per_atom": 2, "band_gap_eV": 0.58, "band_gap_with_spin_orbit_eV": 0.51, "magnetic_order": "none"}, "notes_on_the_results": {"on_the_method": {"known_error": "In our tests on 27 semiconductors to which it gave under 1 eV, HSE06 missed the measured gap by 0.2 eV on average."}}, "run_times": {"this_property": ["HSE06 single point with band energies (8 atoms, 75 k-points, bands at 3 k-points): 59 s on 16 vCPUs (AMD EPYC).", "HSE06 single point (8 atoms, 16 k-points): 17 s on 16 vCPUs (AMD EPYC).", "HSE06+SOC single point (8 atoms, 16 k-points): 59 s on 16 vCPUs (AMD EPYC).", "Together these used 36 vCPU-minutes."]}}